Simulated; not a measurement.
{"formula": "Na2AgGdBr6", "space_group": "C2", "property": "orbital make-up of the electronic states", "method": {"name": "r²SCAN+rVV10, with Löwdin's projections of the states", "program": "our DFT code", "known_error": "In our tests on 61 crystals, our DFT code and VASP agreed within 0.05 eV on a centre and 1 point on a share nine times in ten, but another choice of orbitals often changes a share by 10 to 60% of itself, and typically moves a centre by 0.1 eV, or by 0.3 for an early metal's d and 0.7 for a metal's p."}, "notes": ["Our DFT code projects the states on free atoms' orbitals, made orthogonal by Löwdin's method, and our own script averages over energy, so counts and shares are approximate.", "A shell's centre is the mean energy of the middle 80% of its filled states, over all its element's atoms, and its marks are the means around their 10% and 90% points. Its count includes its share of the bonds, so a formally empty shell has one too.", "r²SCAN puts Gd's filled 4f states about 3 eV too high, and its empty ones too low.", "Energies are from the valence-band top, and states are counted down to −12 eV, or −17 for Gd 5d and Br 4p. A shell may have gaps between its marks, so its centre is a mean and needn't be a level. Weight in a distant band can pull a mark far out, and the centre too.", "The shares of the highest filled and the lowest empty state are means over any states that are degenerate with them. Those within 0.3 eV can differ, since a flatter band nearby can outweigh that state.", "The rest of the states lies in shells that aren't named, such as most elements' outer s, or in no orbital, as between the atoms. Most metals' empty p shells aren't projected on, so their neighbours' counts and shares take in part of that weight.", "The d shell of Gd is wide enough to take in part of the neighbours' states, so its weight in the filled states can be too high.", "These states are calculated without spin–orbit coupling, which would split Br 4p and Gd 4f.", "The remaining notes are on the crystal's structure and ground state.", "The gap of a halide in r²SCAN+rVV10 is typically 25 to 35% too narrow, by our tests.", "r²SCAN+rVV10 can choose the wrong magnetic order, or give one to a crystal that really has none."], "caution": "The crystal's structure or ground state is in some doubt; see the notes after the results.", "structure": {"cell": {"a": 7.114, "b": 12.34, "c": 7.184, "beta": 110.35}, "sites": [["Na", "2a", 0, 0, 0], ["Na", "2b", 0, 0.8382, 0.5], ["Ag", "2a", 0, 0.3354, 0], ["Gd", "2a", 0, 0.6665, 0], ["Br", "4c", 0.2444, 0.8278, 0.247], ["Br", "4c", 0.2442, 0.503, 0.2426], ["Br", "4c", 0.2438, 0.6702, 0.761]], "relaxed_in": "r²SCAN+rVV10", "starting_structure": "a calculated one, made by putting other elements into a structure from the Materials Project or the Crystallography Open Database and relaxing it with the learned potential PET-OMat"}, "values": {"filled_shells": {"Ag 4d": {"electrons_per_atom": 9.9, "centre_eV": -1.95, "lower_mark_eV": -3.1, "upper_mark_eV": -0.4}, "Gd 5d": {"electrons_per_atom": 1.7, "centre_eV": null, "lower_mark_eV": null, "upper_mark_eV": -1.9}, "Gd 4f": {"electrons_per_atom": 7.1, "centre_eV": -4.55, "lower_mark_eV": -4.6, "upper_mark_eV": -4.5}, "Br 4p": {"electrons_per_atom": 5.5, "centre_eV": -2.16, "lower_mark_eV": -3.3, "upper_mark_eV": -1.0}}, "shares_within_0.3_eV_of_the_valence_band_top_percent": {"Br 4p": 59, "Ag 4d": 39, "Gd 5d": 1, "the rest": 1}, "shares_within_0.3_eV_of_the_conduction_band_bottom_percent": {"Gd 4f": 98, "Br 4p": 1, "the rest": 1}, "shares_of_the_highest_filled_state_percent": {"Br 4p": 63, "Ag 4d": 36, "Gd 5d": 1, "the rest": 1}, "shares_of_the_lowest_empty_state_percent": {"Gd 4f": 99, "the rest": 1}, "other_spins_edge_below_the_valence_band_top_eV": 0.02, "other_spins_edge_above_the_conduction_band_bottom_eV": 0.97, "top_and_bottom_have_opposite_spins": true}, "ground_state": {"method": "r²SCAN+rVV10", "program": "our DFT code", "energy_above_hull_meV_per_atom": 21, "magnetic_order": "ferromagnetic", "kind_of_order_is_decided_in_this_method": false}, "notes_on_the_results": {"notes": ["Part of Gd 5d lies far down, among the s bands, which pull its lower mark down to −14.2 eV, and can pull its centre too, which comes out at −3.83 eV, so neither is given as a value.", "The remaining notes are on the crystal's structure and ground state.", "The magnetic order is undecided, since the lowest states are too close to rank with confidence. The spins lie 7.1 Å or more apart and hardly couple, so they would be paramagnetic at all but the lowest temperatures."]}, "run_times": {"this_property": ["Our DFT code, r²SCAN+rVV10 single point with density of states (10 atoms, 100 k-points, 900-point k-mesh for the density of states, spin-polarised): 4.3 min on 16 vCPUs (Intel Xeon)."]}}